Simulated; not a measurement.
{"formula": "FeGe", "space_group": "Pnma", "property": "plasma frequency and Fermi velocity", "method": {"name": "r²SCAN", "program": "The DFT code and BoltzTraP2 26.3.1", "known_error": "In our tests on 28 metals, its plasma frequencies missed the measured ones by 13% in the median and were mostly too high, most of all in the magnets Fe and FeSn, at 1.7 and 2.6 times the measured."}, "notes": ["BoltzTraP2 interpolated the bands from 312 irreducible k-points. The sums over the Fermi surface are at 300 K, without spin–orbit coupling. The plasma frequency is Drude's, unscreened. All electrons are taken to have one mean free path λ, which isn't calculated. Correlations that make electrons heavier are left out.", "These are the figures of the magnetic order that is given, and can change much with that order.", "The remaining notes are on the crystal's structure and ground state.", "r²SCAN puts the magnetic metals Cr, Fe and Co too low in energy beside many of their compounds, so one that has been made can seem unstable, most of all where that element is among its competing phases.", "r²SCAN can give a metal moments that are too large, or that the real one lacks, and can choose the wrong order."], "caution": "The crystal's structure or ground state is in some doubt; see the notes after the results.", "structure": {"cell": {"a": 5.67, "b": 3.259, "c": 5.979}, "sites": [["Fe", "4c", 0.0055, 0.25, 0.1705], ["Ge", "4c", 0.1767, 0.25, 0.5772]], "relaxed_in": "r²SCAN", "starting_structure": "a calculated one from the Alexandria database"}, "values": {"plasma_frequency_eV": 4.07, "rms_fermi_velocity_1e5_m_per_s": 5.35, "resistivity_times_mean_free_path_1e-16_ohm_m2": 19.3, "lowest_plasma_frequency_eV": 3.44, "highest_plasma_frequency_eV": 4.74, "resistivity_times_mean_free_path_along_best_axis_1e-16_ohm_m2": 14.8, "resistivity_times_mean_free_path_along_worst_axis_1e-16_ohm_m2": 24.0, "spin_polarisation_of_current_percent": 82}, "ground_state": {"method": "r²SCAN", "program": "dft", "energy_above_hull_meV_per_atom": 113, "magnetic_order": "ferromagnetic"}, "notes_on_the_results": {"notes": ["The plasma frequency is 4.74 eV along a, 3.92 along b and 3.44 along c, with a root mean square of 4.07.", "The resistivity times λ is 14.8 × 10⁻¹⁶ Ω m² along a, 21.7 along b and 24.0 along c, with a harmonic mean of 19.3.", "The mean plasma frequency is 3.88 eV for the majority spin and 1.22 eV for the minority spin, which add in squares. In these sums the two spins have 0.14 and 0.16 states per eV and atom, with root-mean-square velocities of 7.49 and 2.19 × 10⁵ m/s. With one relaxation time, the current's spin polarisation is 82%, in favour of the majority spin.", "The remaining notes are on the crystal's structure and ground state.", "Another structure of this formula, one from the Materials Project in space group P6/mmm, lies 54 meV per atom below the crystal."]}, "run_times": {"this_property": ["r²SCAN single point with band energies, 3 runs (8 atoms, 792 k-points, spin-polarised): from 10 s (bands at 126 k-points) to 22 s (bands at 320 k-points) on 16 vCPUs (AMD EPYC), summing to 53 s.", "BoltzTraP2, band interpolation and Boltzmann transport, 2 runs (8 atoms, 12 bands): 21 s (126 irreducible k-points) and 27 s (312 irreducible k-points) on 4 vCPUs (AMD EPYC).", "Together these used 17 vCPU-minutes."]}}